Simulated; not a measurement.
{"material": "amorphous SiO₂/largely crystalline HfO₂ with an oxide layer of 75% P and 25% Ge", "family": "dipole layers between amorphous silica and largely crystalline hafnia", "design": {"dopant": "P", "codopant": "Ge", "share": 25}, "added_cations_1e14_per_cm2": {"Ge": 1.81, "P": 5.44}, "method": "Learned potentials made this structure. NEP89 quenched the two films, and PET-MAD relaxed them, and then, with every mass set to 25 u, melted the middle of the stack at 5000 K, held it at 3200 K for 4.5 ps, cooled it to 1400 K in 9 ps and then to 100 K, and relaxed it. r²SCAN at 500 eV (PAW, Γ point, dipole correction) then relaxed it for up to 12 steps, towards 0.12 eV/Å. Atoms tagged 0 stayed where the potentials put them, and those tagged 2 moved as one body. The undoped stacks' and crystalline oxides' values were calculated beforehand in the DFT code, with the same PAW files. A threshold shift is the vacuum step of a blank, which is the same stack with a layer of HfO₂, less this stack's. In trials with P alone, no chain of bonds joined the silica to the hafnia in 3 of 16 cells. The shift of such a cell is that of two separate faces with the oxide between them, and not of a bonded gate stack.", "check_against_measurements": "This method missed its check: for six elements, differences between mean shifts were 0.32 V off, where 0.25 was allowed and predicting no change gives 0.44. That supports a large change's direction, and not its size. The other quantities are unchecked. No measured shift was compared for Ge. No measured shift was compared for P.", "limits": "There is no silicon channel, gate metal or fixed charge, and the layer was put at the interface by hand. The potentials have no explicit long-range electrostatics. PET-MAD's energies favour large dipoles more than r²SCAN's do, so it probably exaggerates differences between layers. The slab's free faces can set its gap. The melt's height is fixed by an assumed volume for each oxide, which the added thickness mostly repeats.", "note": "This is one small glass. Its step scatters from glass to glass by 0.6 to 1.2 V, depending on the layer, so only the mean of many is a prediction. A state's shares are as the DFT code divides it among the atoms, and another division would give other shares.", "zero_of_the_shifts": "The blank only adds HfO₂ to HfO₂, which should shift nothing, yet its vacuum step lies 0.26 ± 0.05 V from that of the stack with no layer, for an unknown cause. So the zero of these shifts is unsure by about that much, and those from the blank were mostly more negative than the measured ones. This layer's mean shift is negative from the blank and positive from the stack with no layer, so the calculation doesn't show which way it moves a threshold.", "threshold_shift_of_all_cells_V": {"mean": -0.185, "standard_error": 0.107, "cells": 119, "mean_from_the_stack_with_no_layer": 0.08}, "r2SCAN": {"vacuum_step_hafnia_less_silica_eV": -2.395, "slab_gap_eV": 3.643, "highest_filled_state_shares": {"O": 0.96, "Si": 0.03, "Hf": 0.0, "P": 0.0, "Ge": 0.01}, "lowest_empty_state_shares": {"O": 0.39, "Si": 0.0, "Hf": 0.6, "P": 0.0, "Ge": 0.0}, "threshold_shift_V": 0.895, "largest_force_left_eV_per_angstrom": 0.063, "dopants": {"Ge": {"effective_coordination_number": 4.69, "oxygen_bond_angstrom": 1.818, "share_of_its_oxygens_on_Si": 0.4, "share_of_its_oxygens_on_Hf": 0.5}, "P": {"effective_coordination_number": 3.93, "oxygen_bond_angstrom": 1.534, "share_of_its_oxygens_on_Si": 0.13, "share_of_its_oxygens_on_Hf": 0.78}}, "Si_O_Si_bridges": 44, "oxygens_on_one_Si": 8, "O_O_bonds": 0}, "structure_from_the_learned_potentials": {"cell_angstrom": [10.5, 10.5, 30.0], "elements": "O Si O O O O Si O O O Si O O O Si O O Si O Si O Si O O O Si O Si Si O Si Si O O O O Si O O O O O Si O O O O O Si Si Si Si O O O O O O O O Si O O Si Si Si O O Si O Si O O Hf O Hf Hf Hf Hf O Hf O Hf Hf O O Hf O Hf O Hf O Hf O O Hf O O O Hf O Hf O O O O O O O O O O Hf O O O O O O O O O O O Hf Hf Hf O Hf O O Hf O O O O Hf O Hf O Hf O O O O O O O P P Ge P O O O P O O O O O O O Ge O P O P O O O", "tags": "010100001001101001000101011101000010001111011110110101011011111010010011112211221221121212112222111112212221122121222111122212211112121112222121111111111111111111111111111", "positions_angstrom": [[2.121, 7.28, 5.194], [6.755, 9.468, 9.665], [10.264, 1.556, 7.93], [4.948, 1.438, 11.633], [2.691, 8.242, 7.684], [8.355, 8.876, 6.749], [4.831, 10.38, 6.078], [0.05, 10.174, 5.969], [7.546, 2.264, 11.185], [6.27, 8.581, 8.317], [0.687, 0.964, 6.706], [3.299, 9.902, 12.088], [1.473, 3.018, 9.896], [10.127, 7.461, 5.566], [1.955, 9.3, 12.736], [0.096, 8.623, 7.981], [5.405, 4.219, 6.344], [5.042, 5.501, 10.156], [1.073, 3.748, 7.534], [0.381, 2.865, 8.689], [3.674, 9.359, 5.5], [8.175, 5.499, 13.864], [3.021, 3.514, 5.671], [9.054, 1.403, 13.225], [0.8, 4.905, 5.211], [5.664, 6.98, 14.352], [6.008, 7.783, 12.984], [4.788, 3.035, 11.823], [0.868, 6.426, 5.778], [4.992, 3.93, 10.484], [1.425, 3.586, 5.959], [3.498, 0.993, 8.301], [4.831, 1.484, 5.604], [4.603, 10.494, 7.671], [7.626, 0.36, 9.386], [6.742, 6.724, 6.587], [9.913, 8.779, 6.519], [4.023, 2.496, 7.903], [3.228, 0.7, 9.837], [1.464, 5.125, 11.534], [9.797, 0.851, 10.748], [8.281, 6.583, 12.63], [6.857, 8.356, 6.831], [3.688, 6.279, 10.681], [1.889, 7.729, 12.26], [9.328, 3.0, 9.426], [6.299, 6.186, 10.9], [1.055, 6.288, 7.397], [2.133, 6.561, 11.116], [7.051, 7.299, 11.791], [1.317, 7.613, 8.287], [10.32, 1.154, 12.252], [0.813, 2.128, 5.556], [0.699, 10.296, 12.532], [2.126, 0.716, 7.448], [3.187, 3.258, 12.113], [0.729, 2.524, 12.314], [6.137, 9.443, 5.835], [8.456, 3.995, 13.43], [1.391, 7.211, 9.826], [4.213, 0.17, 11.02], [1.751, 2.349, 17.192], [4.129, 6.564, 14.563], [5.452, 5.758, 6.958], [8.548, 1.636, 10.077], [3.242, 7.932, 6.166], [4.287, 6.706, 6.351], [5.335, 9.718, 10.4], [4.372, 2.923, 6.36], [5.309, 5.519, 8.564], [1.715, 3.49, 11.462], [7.518, 8.489, 10.774], [4.353, 9.384, 21.202], [2.864, 6.2, 16.063], [2.589, 3.419, 22.784], [4.339, 4.833, 23.27], [2.619, 2.919, 20.822], [9.822, 3.216, 20.536], [4.339, 10.08, 23.284], [6.093, 5.945, 22.99], [4.108, 5.739, 19.31], [9.588, 3.415, 22.788], [0.839, 4.83, 23.27], [2.486, 8.823, 20.565], [1.103, 4.606, 20.957], [2.589, 0.693, 22.988], [7.693, 5.896, 19.443], [4.338, 8.706, 24.756], [9.616, 9.006, 20.565], [7.835, 3.458, 24.743], [10.313, 1.8, 16.943], [7.785, 9.936, 21.225], [9.59, 2.164, 24.372], [2.588, 8.667, 22.8], [4.336, 3.461, 24.741], [0.84, 10.079, 23.284], [8.119, 7.617, 20.346], [4.368, 1.948, 20.774], [0.854, 9.831, 21.216], [0.893, 5.951, 19.287], [7.894, 4.417, 17.842], [7.841, 4.831, 23.274], [0.839, 6.265, 24.801], [7.412, 4.655, 21.021], [4.34, 1.022, 24.8], [6.086, 3.421, 22.786], [6.087, 8.668, 22.8], [2.804, 6.847, 20.334], [2.839, 3.782, 18.928], [0.84, 1.021, 24.802], [0.842, 3.459, 24.741], [0.465, 7.814, 19.67], [2.589, 7.412, 24.38], [0.893, 2.038, 20.805], [7.845, 6.265, 24.804], [9.589, 0.688, 22.993], [6.091, 0.693, 22.99], [1.22, 5.412, 15.223], [7.957, 2.068, 20.879], [6.424, 2.99, 16.42], [1.999, 8.088, 16.404], [9.59, 5.943, 22.986], [9.587, 8.664, 22.799], [4.339, 6.266, 24.8], [5.961, 3.121, 20.734], [7.838, 10.078, 23.286], [6.09, 2.169, 24.371], [6.835, 2.215, 18.756], [4.487, 0.04, 17.906], [5.356, 8.656, 17.965], [2.999, 9.889, 19.012], [2.59, 2.169, 24.37], [5.698, 6.808, 19.968], [2.588, 5.945, 22.985], [6.163, 10.418, 19.451], [10.449, 5.666, 17.348], [6.137, 8.683, 20.649], [7.84, 1.02, 24.806], [9.591, 7.411, 24.38], [0.839, 8.706, 24.756], [6.091, 7.414, 24.381], [4.348, 4.543, 21.046], [7.834, 8.705, 24.757], [2.49, 6.072, 18.045], [6.794, 1.571, 14.377], [7.242, 7.027, 17.69], [9.276, 5.786, 15.089], [2.131, 9.335, 14.349], [10.389, 5.086, 15.938], [5.913, 7.498, 17.153], [7.726, 0.701, 19.766], [3.037, 3.076, 17.508], [10.156, 3.566, 15.944], [3.406, 4.135, 16.499], [9.828, 2.489, 18.67], [6.742, 3.47, 17.867], [9.117, 10.359, 19.121], [6.019, 7.951, 15.673], [5.922, 3.405, 12.899], [5.665, 4.224, 18.752], [8.394, 1.379, 16.346], [4.841, 6.374, 17.265], [6.707, 5.749, 14.52], [7.581, 2.537, 12.945], [6.066, 0.479, 16.514], [2.008, 9.537, 15.884], [9.556, 5.161, 19.744], [6.951, 1.495, 15.868], [3.329, 10.206, 16.294], [4.137, 2.053, 17.758], [0.804, 10.414, 16.266]]}, "structure_after_r2SCAN": {"cell_angstrom": [10.5, 10.5, 30.0], "elements": "O Si O O O O Si O O O Si O O O Si O O Si O Si O Si O O O Si O Si Si O Si Si O O O O Si O O O O O Si O O O O O Si Si Si Si O O O O O O O O Si O O Si Si Si O O Si O Si O O Hf O Hf Hf Hf Hf O Hf O Hf Hf O O Hf O Hf O Hf O Hf O O Hf O O O Hf O Hf O O O O O O O O O O Hf O O O O O O O O O O O Hf Hf Hf O Hf O O Hf O O O O Hf O Hf O Hf O O O O O O O P P Ge P O O O P O O O O O O O Ge O P O P O O O", "tags": "010100001001101001000101011101000010001111011110110101011011111010010011112211221221121212112222111112212221122121222111122212211112121112222121111111111111111111111111111", "positions_angstrom": [[2.121, 7.28, 5.194], [6.828, 9.486, 9.609], [10.264, 1.556, 7.93], [4.925, 1.428, 11.708], [2.691, 8.242, 7.684], [8.355, 8.876, 6.749], [4.831, 10.38, 6.078], [0.05, 10.174, 5.969], [7.567, 2.197, 11.115], [6.27, 8.581, 8.317], [0.687, 0.964, 6.706], [3.367, 9.789, 11.996], [1.501, 2.994, 9.875], [10.127, 7.461, 5.566], [2.009, 9.24, 12.646], [0.096, 8.623, 7.981], [5.405, 4.219, 6.344], [5.072, 5.483, 10.15], [1.073, 3.748, 7.534], [0.381, 2.865, 8.689], [3.674, 9.359, 5.5], [8.314, 5.493, 13.705], [3.021, 3.514, 5.671], [9.141, 1.38, 13.13], [0.8, 4.905, 5.211], [5.85, 7.046, 14.223], [6.222, 7.871, 12.89], [4.837, 3.037, 11.833], [0.868, 6.426, 5.778], [5.074, 3.91, 10.485], [1.425, 3.586, 5.959], [3.498, 0.993, 8.301], [4.831, 1.484, 5.604], [4.603, 10.494, 7.671], [7.701, 0.362, 9.288], [6.742, 6.724, 6.587], [9.913, 8.779, 6.519], [4.023, 2.496, 7.903], [3.276, 0.706, 9.844], [1.453, 5.088, 11.499], [9.871, 0.854, 10.658], [8.418, 6.546, 12.452], [6.857, 8.356, 6.831], [3.701, 6.22, 10.677], [1.915, 7.656, 12.254], [9.347, 3.026, 9.412], [6.323, 6.209, 10.868], [1.055, 6.288, 7.397], [2.147, 6.512, 11.09], [7.18, 7.306, 11.668], [1.317, 7.613, 8.287], [10.401, 1.108, 12.166], [0.813, 2.128, 5.556], [0.756, 10.23, 12.429], [2.126, 0.716, 7.448], [3.243, 3.324, 12.105], [0.844, 2.447, 12.291], [6.137, 9.443, 5.835], [8.544, 3.967, 13.322], [1.409, 7.2, 9.822], [4.274, 0.161, 11.006], [1.994, 2.354, 16.902], [4.316, 6.606, 14.387], [5.452, 5.758, 6.958], [8.599, 1.622, 10.004], [3.242, 7.932, 6.166], [4.287, 6.706, 6.351], [5.454, 9.78, 10.402], [4.372, 2.923, 6.36], [5.309, 5.519, 8.564], [1.768, 3.467, 11.435], [7.642, 8.487, 10.653], [4.566, 9.359, 20.962], [3.061, 6.16, 15.856], [2.806, 3.409, 22.544], [4.557, 4.823, 23.03], [2.835, 2.902, 20.584], [10.045, 3.214, 20.309], [4.556, 10.07, 23.043], [6.311, 5.935, 22.75], [4.307, 5.712, 19.1], [9.805, 3.405, 22.548], [1.056, 4.82, 23.03], [2.689, 8.825, 20.327], [1.335, 4.592, 20.706], [2.806, 0.683, 22.747], [7.898, 5.891, 19.227], [4.555, 8.696, 24.515], [9.833, 9.017, 20.309], [8.053, 3.448, 24.503], [10.548, 1.788, 16.726], [8.0, 9.926, 20.987], [9.807, 2.154, 24.132], [2.806, 8.657, 22.56], [4.553, 3.451, 24.501], [1.058, 10.069, 23.043], [8.331, 7.628, 20.091], [4.59, 1.932, 20.558], [1.062, 9.833, 20.983], [1.077, 5.959, 19.048], [8.128, 4.413, 17.618], [8.058, 4.821, 23.033], [1.056, 6.255, 24.561], [7.626, 4.636, 20.8], [4.557, 1.012, 24.56], [6.304, 3.411, 22.546], [6.304, 8.658, 22.56], [3.019, 6.856, 20.084], [3.101, 3.717, 18.685], [1.057, 1.011, 24.562], [1.059, 3.449, 24.501], [0.678, 7.824, 19.436], [2.807, 7.402, 24.139], [1.106, 2.033, 20.622], [8.062, 6.255, 24.564], [9.806, 0.678, 22.752], [6.309, 0.683, 22.75], [1.408, 5.398, 15.028], [8.194, 2.055, 20.681], [6.66, 2.943, 16.223], [2.213, 8.045, 16.292], [9.808, 5.933, 22.746], [9.805, 8.654, 22.558], [4.557, 6.256, 24.559], [6.184, 3.096, 20.503], [8.055, 10.068, 23.045], [6.307, 2.159, 24.13], [7.111, 2.221, 18.552], [4.699, 0.041, 17.725], [5.576, 8.632, 17.918], [3.172, 9.959, 18.82], [2.808, 2.159, 24.129], [5.913, 6.759, 19.78], [2.805, 5.935, 22.745], [6.354, 10.474, 19.272], [10.614, 5.678, 17.138], [6.341, 8.674, 20.376], [8.057, 1.01, 24.565], [9.808, 7.401, 24.139], [1.057, 8.696, 24.515], [6.308, 7.404, 24.141], [4.555, 4.514, 20.82], [8.052, 8.695, 24.517], [2.671, 5.972, 17.827], [6.915, 1.47, 14.235], [7.432, 7.007, 17.479], [9.464, 5.787, 14.883], [2.214, 9.33, 14.252], [10.567, 5.084, 15.73], [6.092, 7.51, 17.011], [7.94, 0.708, 19.546], [3.283, 3.059, 17.246], [10.34, 3.566, 15.751], [3.674, 4.128, 16.256], [10.104, 2.497, 18.451], [6.983, 3.463, 17.649], [9.33, 10.382, 18.882], [6.148, 8.026, 15.556], [6.003, 3.392, 12.882], [5.892, 4.203, 18.52], [8.627, 1.356, 16.141], [5.011, 6.398, 17.097], [6.885, 5.814, 14.417], [7.656, 2.51, 12.85], [6.334, 0.414, 16.415], [2.202, 9.494, 15.78], [9.762, 5.174, 19.558], [7.169, 1.432, 15.708], [3.553, 10.143, 16.127], [4.382, 2.03, 17.481], [1.021, 10.37, 16.227]]}, "run_times": ["melt and quench of 2 cells with the learned potential PET-MAD, 64 runs (171 atoms): 2,592 to 8,457 s each on 4 vCPUs (AMD EPYC, Intel Xeon).", "r²SCAN relaxation, 127 runs (171 atoms): 116 to 1,870 s each on 16 vCPUs (AMD EPYC, Intel Xeon).", "HSE06 single point, 4 runs (171 atoms): 499 to 594 s each on 16 vCPUs (AMD EPYC)."]}